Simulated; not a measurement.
{"formula": "Ru2ZnSb", "space_group": "Fm-3m", "property": "Mössbauer parameters", "of": {"nucleus": "121Sb"}, "method": {"name": "r²SCAN", "program": "dft", "known_error": "In our tests its isomer shifts missed 16 measured ones by 0.5 mm/s on average, and its quadrupole couplings missed 83 measured ones of various elements, three of them Sb's, by 10% in the median."}, "notes": ["The parameters are for atoms at rest. Velocities are for the γ ray of 37.13 keV.", "The isomer shift is against InSb, from the density at the nucleus by a straight line that is fitted to the measured shifts of 16 sites. In our tests that line put InSb itself at +0.47 mm/s, and not at zero. How well it ranks similar crystals hasn't been tested.", "The values leave out spin–orbit coupling."], "values": {"sites": {"Sb": {"isomer_shift_mm_per_s": 3.68, "quadrupole_coupling_mm_per_s": 0}}}, "structure": {"cell": {"a": 6.185}, "sites": [["Ru", "8c", 0.25, 0.25, 0.25], ["Zn", "4a", 0, 0, 0], ["Sb", "4b", 0.5, 0.5, 0.5]], "relaxed_in": "r²SCAN", "starting_structure": "a calculated one from the Alexandria database"}, "ground_state": {"method": "r²SCAN", "program": "dft", "energy_above_hull_meV_per_atom": 50, "magnetic_order": "none"}, "notes_on_the_results": {"notes": ["By Löwdin's projections, Sb's valence shell holds 1.44 s and 3.35 p electrons. These counts move charge from anions to cations, so they compare only between sites with like neighbours, and to about 0.03 electron. In a few test crystals an s electron was worth about −19 mm/s of shift, and a p electron +1."]}, "run_times": {"this_property": ["r²SCAN single point with electric field gradients, 2 runs (4 atoms): 12 s (19×19×19 k-mesh) and 24 s (26×26×26 k-mesh) on 4 vCPUs (AMD EPYC).", "r²SCAN single point (4 atoms, 15×15×15 k-mesh): 9 s on 4 vCPUs (AMD EPYC).", "Together these used 3.0 vCPU-minutes."]}}